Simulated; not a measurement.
{"formula": "Tl2PdCl6", "space_group": "Fm-3m", "property": "lattice thermal conductivity", "of": {"temperature_K": 300}, "method": {"name": "the phonons' Boltzmann equation with three-phonon, four-phonon and isotope scattering, and wave-like tunnelling between branches, on forces from r²SCAN+rVV10", "program": "The DFT code, phono3py 4.13 and FourPhonon 1.3, with our own scripts for the force constants", "known_error": "In our test of r²SCAN near 300 K on 7 crystals with such strongly damped phonons, it was typically a factor of 1.4 from the measured value, and mostly too low."}, "notes": ["The crystal is taken as perfectly ordered, and any mixing of its elements on one kind of site, as in a solid solution, would usually lower the conductivity, and greatly if their masses differ widely.", "The conductivity is a mean over directions, for the perfect lattice as it is at 0 K, whether or not that survives to this temperature.", "The force constants were fitted to the forces in 56 randomly displaced supercells, with Born charges found by perturbation theory with r²SCAN.", "The strongest bonds set the cubic forces' share, which says little of a loosely held atom.", "The carriers' medians are weighted by the heat that each mode carries, and that of the free path needn't be the product of the other two. These medians follow whichever modes still carry the heat, so more scattering can raise them.", "Branches are counted from the lowest at each wavevector.", "The phonons' mesh has 1,331 wavevectors, and a listed mode's share of the heat is that of all its equivalent wavevectors together. The modes nearest Γ also stand for the longer waves that the mesh misses, so their shares, and those of the lowest frequencies, depend on the mesh. The four-phonon rates are sampled at random, so the lifetime and share of a mode that is scattered mostly that way can be far off.", "Tunnelling between branches is in the conductivity, and is left out of the shares of the heat and of the medians.", "Wavevectors q are in the reciprocal axes of the conventional cell.", "The vibrations are calculated without spin–orbit coupling, which can shift them with such heavy atoms."], "caution": "Some of these results are doubtful; see the notes after them.", "structure": {"cell": {"a": 9.669}, "sites": [["Tl", "8c", 0.25, 0.25, 0.25], ["Pd", "4a", 0, 0, 0], ["Cl", "24e", 0.2403, 0, 0]], "relaxed_in": "r²SCAN+rVV10", "starting_structure": "a calculated one, made by putting other elements into a structure from the Materials Project or the Crystallography Open Database and relaxing it with the learned potential PET-OMat"}, "values": {"conductivity_W_per_m_K": 0.51, "isotopically_pure_conductivity_W_per_m_K": 0.52, "conductivity_in_100_nm_grains_W_per_m_K": 0.42, "frequency_below_which_heat_is_carried_in_100_nm_grains_cm-1": {"50%": 27, "90%": 162}, "percent_of_heat_by_the_lowest_three_branches_in_100_nm_grains": 60, "lattice_thermal_diffusivity_mm2_per_s": 0.33, "isochoric_heat_capacity_MJ_per_m3_K": 1.56, "heat_carriers": {"median_free_path_nm": 11, "median_speed_km_per_s": 1.3, "median_lifetime_ps": 6.3, "percent_of_heat_capacity_that_carries_half_the_heat": 0.58}, "frequency_below_which_heat_is_carried_cm-1": {"50%": 22, "90%": 136}, "percent_of_heat_by_frequency_cm-1": {"0 to 20": 46, "20 to 40": 24, "40 to 60": 11, "60 to 80": 8, "80 to 100": 1, "100 to 120": 0, "120 to 140": 0, "140 to 160": 1, "160 to 180": 2, "180 to 200": 3, "over 200": 3}, "percent_of_heat_by_branch": {"1": 23, "2": 18, "3": 28, "4": 1, "5": 1, "6": 8, "7 to 27": 23}, "modes_that_carry_the_most_heat": [{"branch": 3, "at": "q = (1/11, 1/11, 1/11)", "equivalent_wavevectors": 8, "frequency_cm-1": 15, "speed_km_per_s": 2.7, "lifetime_ps": 28, "percent_of_heat": 9.9}, {"branch": 3, "at": "q = (2/11, 0, 0)", "equivalent_wavevectors": 6, "frequency_cm-1": 16, "speed_km_per_s": 2.5, "lifetime_ps": 38, "percent_of_heat": 7.8}, {"branch": 1, "at": "q = (1/11, 1/11, 1/11)", "equivalent_wavevectors": 8, "frequency_cm-1": 8, "speed_km_per_s": 1.4, "lifetime_ps": 55, "percent_of_heat": 4.7}, {"branch": 2, "at": "q = (1/11, 1/11, 1/11)", "equivalent_wavevectors": 8, "frequency_cm-1": 8, "speed_km_per_s": 1.4, "lifetime_ps": 55, "percent_of_heat": 4.7}, {"branch": 1, "at": "q = (3/11, 1/11, 1/11)", "equivalent_wavevectors": 24, "frequency_cm-1": 15, "speed_km_per_s": 1.4, "lifetime_ps": 16, "percent_of_heat": 3.2}, {"branch": 1, "at": "q = (2/11, 2/11, 0)", "equivalent_wavevectors": 12, "frequency_cm-1": 11, "speed_km_per_s": 1.2, "lifetime_ps": 40, "percent_of_heat": 3.1}, {"branch": 3, "at": "q = (3/11, 1/11, 1/11)", "equivalent_wavevectors": 24, "frequency_cm-1": 27, "speed_km_per_s": 2.3, "lifetime_ps": 5.4, "percent_of_heat": 2.8}, {"branch": 3, "at": "q = (2/11, 2/11, 0)", "equivalent_wavevectors": 12, "frequency_cm-1": 24, "speed_km_per_s": 2.4, "lifetime_ps": 8.0, "percent_of_heat": 2.5}], "heat_capacity_weighted_anharmonic_linewidth_percent_of_frequency": 5.6, "that_linewidth_without_four_phonon_scattering_percent": 2.8, "cubic_forces_at_classical_thermal_displacements_percent_of_harmonic": 18, "four_phonon_percent_of_heat_carrying_phonons_scattering": 30, "tunnelling_percent_of_conductivity": 18}, "ground_state": {"method": "r²SCAN+rVV10", "program": "dft", "energy_above_hull_meV_per_atom": 0, "magnetic_order": "none"}, "notes_on_the_results": {"notes": ["The conductivity would be 52% higher without four-phonon scattering, and 1% lower in the relaxation-time approximation.", "Our own correction for the longest sound waves, which phono3py's mesh samples poorly, gives 12% of the conductivity.", "The grains' walls are taken to scatter every phonon. The conductivity in grains includes 0.09 W/(m K) of tunnelling, which was calculated again with the walls' scattering added to the modes' widths.", "Tunnelling isn't calculated again for the mean values without four-phonon scattering and with one isotope of each element, but is held at 0.09 W/(m K).", "By the fitted force constants, the lowest optical mode at Γ is 35 cm⁻¹, with 100% of its kinetic energy on Tl; and the lowest mode of the waves that double the cell, at L, is 28 cm⁻¹, moving the atoms mostly across the wavevector, with 77% of its kinetic energy on Tl and 15% on Cl. Under 40 cm⁻¹ the fit can be off by tens of cm⁻¹, and can hide a weak instability. A mode can be low because its atoms are heavy, so these shares needn't show which atom is held most loosely.", "At 300 K its phonons are strongly damped. Heat then also shifts their frequencies, which is left out, and can change the value by a third or more.", "A separate calculation of its harmonic spectrum, by frozen waves, found no imaginary mode at its own wavevectors.", "The remaining notes are on the crystal's structure and ground state.", "In our tests on compounds of Rh, Ir, Pd, Pt or Au with oxygen or a halogen, so narrow a gap in r²SCAN+rVV10 was typically 45 to 65% narrower than HSE06's, which may itself be too wide."]}, "run_times": {"this_property": ["Drawing of randomly displaced supercells: 1 s on 4 vCPUs (Intel Xeon).", "r²SCAN+rVV10 single point, 56 runs: from 5 s (36 atoms, 9 k-points) to 35 s (45 atoms, 2×2×2 k-mesh) on 16 vCPUs, summing to 13 min.", "r²SCAN+rVV10 single point, 4 runs (27 atoms, 9 k-points): 15 to 27 s each on 4 vCPUs (Intel Xeon), summing to 80 s.", "r²SCAN DFPT permittivity and Born charges with their ground state (9 atoms, 5×5×5 k-mesh, further k-points of its own for the field's response): 11 s on 16 vCPUs (Intel Xeon).", "phono3py and FourPhonon, phonon Boltzmann transport with three-phonon scattering and randomly sampled four-phonon processes, after a fit of force constants to given forces (9 atoms, 1,331 three-phonon q-points): 53 s on 16 vCPUs (AMD EPYC).", "Together these used 3.9 vCPU-hours."]}}